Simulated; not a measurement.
{"material": "Pd(111) on Ta-ended TaN(0001) (ε-TaN structure)", "family": "metal films on ceramics with which they would react", "design": {"metal": "Pd(111)", "substrate": "epsilon-TaN(0001):Ta"}, "interface": "Pd(111) on Ta-ended TaN(0001) (ε-TaN structure)", "metal_structure": "fcc", "model": "A clean film on a clean face, at 0 K. It is strained to a common cell with at least six of its atoms to a layer, and never to a smaller one or a multiple of that, even where the two lattices match, so it usually meets the face at many different sites. The work of adhesion is the work to part them, or twice the metal's surface energy if that is less. The contact angle follows from it by the Young–Dupré equation.", "method": "r²SCAN+rVV10 with PAW at 450 eV, in the DFT code. The learned potential PET-MAD searched for the face's reconstruction and the film's placing, and DFT relaxed the lowest that it found, with the ceramic's lower half held and the film's outer layers rigid. There is no dipole correction. Each material's crystal and surface energy, and an insulator's band edges, were calculated once beforehand, and aren't among this design's timed runs.", "check_against_measurements": {"summary": "This method failed its check. On 45 pairs that would react, changes in the work of adhesion were 1.3 J/m² from those of liquid drops, mostly read at second hand, where 0.45 was allowed and predicting none gives 0.94. Under half of the large changes had the right sign. The drops' works were divided by 0.78, for temperature. A real drop lies on the products of its reaction, while this film lies on the unreacted crystal. The angle was not scored, and the height and any barrier are unchecked.", "properties": {}}, "warnings": ["This face's ending names its highest atoms, or an ionic crystal's highest cation, which needn't make up its whole outer plane."], "caution": "Some of these results are doubtful; see the notes after them.", "work_of_adhesion_J_per_m2": 3.78, "work_to_part_J_per_m2": 5.74, "work_to_part_before_sides_relax_J_per_m2": 6.28, "work_to_part_by_PET_MAD_J_per_m2": 5.27, "given_back_as_sides_relax_J_per_m2": {"film": 0.49, "ceramic": 0.05}, "contact_angle_degrees": 0, "metal_surface_energy_J_per_m2": 1.89, "ceramic_surface_energy_mean_of_both_faces_J_per_m2": 3.96, "first_layer_above_highest_ceramic_atom_angstrom": 1.92, "first_layer_to_nearest_ceramic_atom": {"Pd–Ta": {"least_angstrom": 2.51, "mean_angstrom": 2.53, "film_atoms": 13, "film_atoms_near_the_least": 13, "near_means_within_angstrom": 0.35}, "Pd–N": {"least_angstrom": 3.29, "mean_angstrom": 3.49, "film_atoms": 13, "film_atoms_near_the_least": 10, "near_means_within_angstrom": 0.35}}, "in_the_top_angstrom_of_a_cell_of_the_bare_face": "2 Ta", "area_angstrom2": 93.3, "film_principal_strains": [0.046, 0.046], "angle_as_laid_between_film_shortest_in_plane_bond_and_face_shortest_repeat_degrees": 13.9, "k_mesh": [3, 3, 1], "crystals": ["TaN is indexed in P-62m, with a = 5.189 Å, c = 2.904 Å, as DFT relaxed it. It started from the Crystallography Open Database's entry 2106407, which PET-MAD relaxed first."], "structure_relaxed_by_PET_MAD": {"cell_angstrom": [[10.378, 0.0, 0.0], [-5.189, 8.988, 0.0], [0.0, 0.0, 26.8]], "elements": ["Ta", "Ta", "Ta", "Ta", "N", "N", "N", "N", "N", "N", "N", "N", "N", "N", "N", "N", "Ta", "Ta", "Ta", "Ta", "Ta", "Ta", "Ta", "Ta", "Ta", "Ta", "Ta", "Ta", "N", "N", "N", "N", "N", "N", "N", "N", "N", "N", "N", "N", "Ta", "Ta", "Ta", "Ta", "Ta", "Ta", "Ta", "Ta", "Ta", "Ta", "Ta", "Ta", "N", "N", "N", "N", "N", "N", "N", "N", "N", "N", "N", "N", "Ta", "Ta", "Ta", "Ta", "Ta", "Ta", "Ta", "Ta", "Pd", "Pd", "Pd", "Pd", "Pd", "Pd", "Pd", "Pd", "Pd", "Pd", "Pd", "Pd", "Pd", "Pd", "Pd", "Pd", "Pd", "Pd", "Pd", "Pd", "Pd", "Pd", "Pd", "Pd", "Pd", "Pd", "Pd", "Pd", "Pd", "Pd", "Pd", "Pd", "Pd", "Pd", "Pd", "Pd", "Pd", "Pd", "Pd", "Pd", "Pd", "Pd", "Pd", "Pd", "Pd", "Pd", "Pd", "Pd", "Pd", "Pd", "Pd", "Pd"], "positions_angstrom": [[5.189, 8.987, 5.5], [7.783, 4.494, 5.5], [-0.0, 8.987, 5.5], [2.594, 4.494, 5.5], [-3.256, 8.987, 5.515], [-0.662, 4.494, 5.515], [1.933, 8.987, 5.515], [4.527, 4.494, 5.515], [1.628, 2.819, 5.515], [-0.967, 7.313, 5.515], [6.816, 2.819, 5.515], [4.222, 7.313, 5.515], [9.411, 1.674, 5.515], [6.817, 6.168, 5.515], [4.222, 1.674, 5.515], [1.628, 6.168, 5.515], [-0.0, 2.996, 6.701], [-2.595, 7.49, 6.701], [5.189, 2.996, 6.701], [2.594, 7.49, 6.701], [2.594, 1.498, 6.701], [-0.0, 5.992, 6.701], [7.783, 1.498, 6.701], [5.189, 5.992, 6.701], [0.0, 0.0, 8.281], [-2.594, 4.494, 8.281], [5.189, 0.0, 8.281], [2.594, 4.494, 8.281], [2.038, 0.0, 8.281], [-0.557, 4.494, 8.281], [7.227, 0.0, 8.281], [4.632, 4.494, 8.281], [1.576, 2.729, 8.281], [-1.019, 7.223, 8.281], [6.765, 2.729, 8.281], [4.17, 7.223, 8.281], [-1.019, 1.765, 8.281], [-3.613, 6.259, 8.281], [4.17, 1.765, 8.281], [1.576, 6.259, 8.281], [-0.009, 2.996, 9.734], [-2.593, 7.495, 9.734], [5.187, 2.996, 9.702], [2.596, 7.483, 9.734], [2.584, 1.508, 9.728], [-0.001, 5.992, 9.718], [7.778, 1.485, 9.728], [5.201, 5.995, 9.728], [5.186, 8.987, 11.234], [7.766, 4.49, 11.263], [0.002, 9.001, 11.266], [2.602, 4.481, 11.263], [-3.17, 9.019, 11.182], [-0.592, 4.499, 11.181], [2.033, 8.945, 11.243], [4.63, 4.504, 11.163], [1.536, 2.752, 11.243], [-1.001, 7.249, 11.182], [6.77, 2.726, 11.16], [4.201, 7.221, 11.181], [9.339, 1.736, 11.182], [6.802, 6.277, 11.244], [4.162, 1.758, 11.164], [1.588, 6.226, 11.182], [-0.132, 3.006, 12.64], [-2.526, 7.595, 12.64], [5.187, 2.993, 12.54], [2.648, 7.374, 12.64], [2.604, 1.554, 12.631], [-0.002, 5.99, 12.585], [7.722, 1.48, 12.63], [5.228, 5.952, 12.63], [-1.162, 4.788, 14.566], [1.614, 5.597, 14.572], [-0.472, 7.593, 14.568], [-2.577, 9.3, 14.825], [1.214, 2.688, 14.748], [4.142, 6.56, 14.826], [2.246, 8.699, 14.75], [0.076, 10.301, 14.468], [3.684, 3.765, 14.463], [-3.477, 6.594, 14.752], [5.184, 8.985, 13.862], [8.788, 2.115, 14.824], [6.595, 3.916, 14.47], [-0.688, 3.293, 16.942], [2.067, 4.011, 16.883], [-0.009, 5.997, 16.835], [-2.009, 7.94, 16.944], [-4.031, 10.115, 16.918], [4.849, 4.644, 16.787], [2.672, 6.761, 16.944], [0.674, 8.786, 16.884], [3.927, 1.893, 16.787], [7.616, 5.197, 16.884], [5.568, 7.427, 16.915], [3.629, 9.442, 16.917], [6.772, 2.469, 16.789], [-0.409, 1.622, 19.054], [2.385, 2.313, 19.054], [0.39, 4.387, 19.054], [-1.606, 6.461, 19.054], [-3.602, 8.535, 19.054], [5.179, 3.004, 19.054], [3.184, 5.078, 19.054], [1.188, 7.153, 19.054], [-0.808, 9.227, 19.054], [7.973, 3.696, 19.054], [5.978, 5.77, 19.054], [3.982, 7.844, 19.054], [1.986, 9.918, 19.054], [-1.207, 4.848, 21.3], [1.587, 5.539, 21.3], [-0.409, 7.614, 21.3], [-2.405, 9.688, 21.3], [0.789, 2.774, 21.3], [4.381, 6.231, 21.3], [2.385, 8.305, 21.3], [0.39, 10.379, 21.3], [3.583, 3.465, 21.3], [-3.203, 6.922, 21.3], [5.179, 8.996, 21.3], [8.372, 2.083, 21.3], [6.377, 4.157, 21.3]]}, "structure_relaxed_by_DFT": {"cell_angstrom": [[10.378, 0.0, 0.0], [-5.189, 8.988, 0.0], [0.0, 0.0, 26.8]], "elements": ["Ta", "Ta", "Ta", "Ta", "N", "N", "N", "N", "N", "N", "N", "N", "N", "N", "N", "N", "Ta", "Ta", "Ta", "Ta", "Ta", "Ta", "Ta", "Ta", "Ta", "Ta", "Ta", "Ta", "N", "N", "N", "N", "N", "N", "N", "N", "N", "N", "N", "N", "Ta", "Ta", "Ta", "Ta", "Ta", "Ta", "Ta", "Ta", "Ta", "Ta", "Ta", "Ta", "N", "N", "N", "N", "N", "N", "N", "N", "N", "N", "N", "N", "Ta", "Ta", "Ta", "Ta", "Ta", "Ta", "Ta", "Ta", "Pd", "Pd", "Pd", "Pd", "Pd", "Pd", "Pd", "Pd", "Pd", "Pd", "Pd", "Pd", "Pd", "Pd", "Pd", "Pd", "Pd", "Pd", "Pd", "Pd", "Pd", "Pd", "Pd", "Pd", "Pd", "Pd", "Pd", "Pd", "Pd", "Pd", "Pd", "Pd", "Pd", "Pd", "Pd", "Pd", "Pd", "Pd", "Pd", "Pd", "Pd", "Pd", "Pd", "Pd", "Pd", "Pd", "Pd", "Pd", "Pd", "Pd", "Pd", "Pd"], "positions_angstrom": [[5.189, 8.987, 5.5], [7.783, 4.494, 5.5], [-0.0, 8.987, 5.5], [2.594, 4.494, 5.5], [-3.256, 8.987, 5.515], [-0.662, 4.494, 5.515], [1.933, 8.987, 5.515], [4.527, 4.494, 5.515], [1.628, 2.819, 5.515], [-0.967, 7.313, 5.515], [6.816, 2.819, 5.515], [4.222, 7.313, 5.515], [9.411, 1.674, 5.515], [6.817, 6.168, 5.515], [4.222, 1.674, 5.515], [1.628, 6.168, 5.515], [-0.0, 2.996, 6.701], [-2.595, 7.49, 6.701], [5.189, 2.996, 6.701], [2.594, 7.49, 6.701], [2.594, 1.498, 6.701], [-0.0, 5.992, 6.701], [7.783, 1.498, 6.701], [5.189, 5.992, 6.701], [0.0, 0.0, 8.281], [-2.594, 4.494, 8.281], [5.189, 0.0, 8.281], [2.594, 4.494, 8.281], [2.038, 0.0, 8.281], [-0.557, 4.494, 8.281], [7.227, 0.0, 8.281], [4.632, 4.494, 8.281], [1.576, 2.729, 8.281], [-1.019, 7.223, 8.281], [6.765, 2.729, 8.281], [4.17, 7.223, 8.281], [-1.019, 1.765, 8.281], [-3.613, 6.259, 8.281], [4.17, 1.765, 8.281], [1.576, 6.259, 8.281], [-0.002, 2.994, 9.714], [-2.596, 7.493, 9.714], [5.189, 2.996, 9.681], [2.598, 7.489, 9.714], [2.584, 1.505, 9.708], [-0.0, 5.992, 9.695], [7.782, 1.486, 9.708], [5.2, 5.997, 9.708], [5.189, 8.988, 11.185], [7.781, 4.496, 11.282], [0.002, 8.989, 11.282], [2.595, 4.491, 11.282], [-3.166, 9.006, 11.164], [-0.586, 4.492, 11.138], [2.041, 8.964, 11.22], [4.626, 4.51, 11.13], [1.553, 2.738, 11.221], [-1.006, 7.25, 11.138], [6.781, 2.728, 11.13], [4.193, 7.226, 11.164], [9.35, 1.744, 11.164], [6.783, 6.273, 11.221], [4.16, 1.751, 11.13], [1.592, 6.235, 11.138], [-0.093, 3.03, 12.612], [-2.521, 7.553, 12.613], [5.188, 2.996, 12.517], [2.611, 7.394, 12.612], [2.638, 1.533, 12.609], [-0.0, 5.993, 12.557], [7.732, 1.519, 12.608], [5.196, 5.938, 12.609], [-1.16, 4.785, 14.513], [1.622, 5.599, 14.516], [-0.474, 7.599, 14.514], [-2.656, 9.26, 14.775], [1.248, 2.682, 14.717], [4.15, 6.654, 14.775], [2.239, 8.732, 14.717], [0.032, 10.274, 14.367], [3.685, 3.822, 14.363], [-3.498, 6.568, 14.718], [5.183, 8.991, 13.757], [8.869, 2.069, 14.776], [6.648, 3.887, 14.366], [-0.689, 3.311, 16.883], [2.079, 4.023, 16.82], [-0.006, 5.996, 16.777], [-1.989, 7.931, 16.884], [-4.047, 10.121, 16.87], [4.852, 4.646, 16.712], [2.662, 6.747, 16.883], [0.661, 8.787, 16.819], [3.923, 1.89, 16.712], [7.622, 5.177, 16.82], [5.587, 7.434, 16.87], [3.631, 9.421, 16.87], [6.775, 2.464, 16.713], [-0.406, 1.618, 18.984], [2.389, 2.309, 18.984], [0.393, 4.383, 18.984], [-1.603, 6.457, 18.984], [-3.599, 8.531, 18.984], [5.183, 3.0, 18.984], [3.187, 5.074, 18.984], [1.191, 7.149, 18.984], [-0.805, 9.223, 18.984], [7.977, 3.692, 18.984], [5.981, 5.766, 18.984], [3.985, 7.84, 18.984], [1.989, 9.914, 18.984], [-1.204, 4.844, 21.23], [1.59, 5.535, 21.23], [-0.406, 7.61, 21.23], [-2.401, 9.684, 21.23], [0.792, 2.77, 21.23], [4.384, 6.227, 21.23], [2.388, 8.301, 21.23], [0.393, 10.375, 21.23], [3.586, 3.461, 21.23], [-3.2, 6.918, 21.23], [5.183, 8.992, 21.23], [8.376, 2.079, 21.23], [6.38, 4.153, 21.23]]}, "work_of_adhesion_is_capped": "The calculated work to part is larger than the metal's own work of cohesion, so the work of adhesion is the latter. The work to part is the interface's, and a margin of under about 0.1 J/m² doesn't settle which would break first.", "notes_on_the_results": {"known_limit": "The work to part is the strained film's, while the metal's surface energy is the unstrained one. The contact angle, the cap on the work of adhesion and any interface energy therefore mix the two, and may be biased where the strain changes the film's area by over 5%, as it does in this cell. The size of that bias wasn't calculated. ", "warnings": ["By PET-MAD's energies of known phases, these two would react, by 0.05 eV an atom. This is their contact before any new phase has grown."]}, "run_times": ["search of a film's placings with PET-MAD (124 atoms): 70 s on 16 vCPUs (Intel Xeon).", "r²SCAN+rVV10 relaxation of a slab, 5 runs (52 to 124 atoms): 69 to 585 s each on 16 vCPUs (AMD EPYC, Intel Xeon)."]}